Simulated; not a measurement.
{"formula": "BaCuZnF7", "space_group": "P2_1/c", "property": "Bader charges", "method": {"name": "r²SCAN, with Bader's analysis of the density", "program": "our DFT code", "known_error": "In our tests on over 100 crystals, our DFT code's and VASP's mean charges of an element differed by 0.01 e in the median, and by about 0.3 e at most, in perchlorates, where our DFT code's match a calculation with all the electrons."}, "notes": ["Sites are numbered by element in the order of the structure's list, and are given only where an element's atoms differ by 0.05 e or more.", "A Bader charge is not an oxidation state: in a salt it's usually smaller, and in an alloy it also counts how the atoms share the space.", "Our own script averages the atoms' charges, and gives any maximum of the density on a bond between two like atoms of a non-metal or metalloid to those atoms.", "The remaining notes are on the crystal's structure and ground state.", "r²SCAN can choose the wrong magnetic order, or give one to a crystal that really has none."], "caution": "The crystal's structure or ground state is in some doubt; see the notes after the results.", "structure": {"cell": {"a": 5.52, "b": 9.822, "c": 9.495, "beta": 93.06}, "sites": [["Ba", "4e", 0.2415, 0.1819, 0.0002], ["Cu", "4e", 0.305, 0.614, 0.1871], ["Zn", "4e", 0.1965, 0.6011, 0.8113], ["F", "4e", 0.0253, 0.7067, 0.2483], ["F", "4e", 0.1174, 0.5437, 0.6232], ["F", "4e", 0.1388, 0.0467, 0.6301], ["F", "4e", 0.2394, 0.691, 0.0029], ["F", "4e", 0.3853, 0.5433, 0.3646], ["F", "4e", 0.3948, 0.0558, 0.3776], ["F", "4e", 0.4767, 0.724, 0.7463]], "relaxed_in": "r²SCAN", "starting_structure": "a calculated one from the Materials Project"}, "values": {"mean_charges_e": {"Ba": 1.77, "Cu": 1.75, "Zn": 1.53, "F": -0.72}, "charges_of_unlike_sites_e": {"F1": -0.72, "F2": -0.79, "F3": -0.7, "F4": -0.72, "F5": -0.7, "F6": -0.7, "F7": -0.71}, "mean_basin_volumes_Å3": {"Ba": 23.1, "Cu": 7.0, "Zn": 8.5, "F": 12.8}}, "ground_state": {"method": "r²SCAN", "program": "our DFT code", "energy_above_hull_meV_per_atom": 0, "magnetic_order": "antiferromagnetic"}, "notes_on_the_results": {"notes": ["The remaining notes are on the crystal's structure and ground state.", "Without a U, the gap in r²SCAN of a compound with moments on an open d shell can be several times too narrow."]}, "run_times": {"this_property": ["Our DFT code, r²SCAN single point with Bader charges (40 atoms, 84 k-points, spin-polarised): 2.5 min on 16 vCPUs (AMD EPYC)."]}}